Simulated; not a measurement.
{"formula": "MgMnGa2O6", "space_group": "R3", "property": "magnetic ground state among collinear orders", "method": {"name": "r²SCAN+U (U = 1.7 eV on Mn)", "program": "dft", "known_error": "On oxides and halides with a U in our tests, it told rightly whether a magnet has a net moment or is an antiferromagnet in 158 of 184, missed measured ordered moments by 0.3 μB on average, and gave an order to 10 of 11 that really have none. Its competing phases and elements may have used one too. Put on one zero, their energies agreed within 0.13 meV per atom in nine of ten, but about one magnetic run in fifty ended in another state."}, "notes": ["The moments are spins alone, and a site's is that within a sphere whose radius is about 0.4 of its atom's shortest bond.", "A label such as O1 counts that element's sites, in the structure's order.", "In our tests on oxides, the gap in r²SCAN with a U missed measured ones by 0.5 eV on average, and was about as often too wide as too narrow."], "caution": "Some of these results are doubtful; see the notes after them.", "values": {"magnetic_order": "antiferromagnetic", "kind_of_order_is_decided_in_this_method": true, "net_moment_μB_per_formula_unit": 0.0, "site_moments_μB": {"Mn": [2.65, -2.65], "O1": [0.03, -0.03]}, "list_of_orders": [{"order": "the ground state's order (spins opposed in 2/3 of the Mn–Mn pairs at 4.98 Å and 1/3 at 5.33 Å)", "energy_meV_per_magnetic_atom": -0.8}, {"order": "spins opposed in 2/3 of the Mn–Mn pairs at 4.98 Å and 2/3 at 5.33 Å", "energy_meV_per_magnetic_atom": -0.6}, {"order": "parallel spins", "energy_meV_per_magnetic_atom": 0}, {"order": "spins opposed in none of the Mn–Mn pairs at 4.98 Å and all at 5.33 Å", "energy_meV_per_magnetic_atom": 0.9}]}, "structure": {"cell": {"a": 4.978, "c": 13.484}, "sites": [["Mg", "3a", 0, 0, 0], ["Mn", "3a", 0, 0, 0.4882], ["Ga", "3a", 0, 0, 0.2841], ["Ga", "3a", 0, 0, 0.7919], ["O", "9b", 0.0125, 0.7137, 0.3967], ["O", "9b", 0.0241, 0.3459, 0.5581]], "relaxed_in": "r²SCAN+U (U = 1.7 eV on Mn)", "starting_structure": "a calculated one from the Alexandria database"}, "ground_state": {"method": "r²SCAN+U", "program": "dft", "energy_above_hull_meV_per_atom": 26}, "notes_on_the_results": {"notes": ["By their coarse meshes of k-points, the list's energies can be several meV off.", "Spins are opposed in 2/3 of the Mn–Mn pairs at 4.98 Å and in 1/3 at 5.33 Å. The spins form alternating (101) layers, 4.1 Å apart.", "This is the lowest state found from five collinear starts. The list's distances and energies, per Mn, are from rougher runs with fewer k-points, on the structure relaxed from parallel spins. With the full k-points, and relaxed only where that promised a gain, this state lies 0.8 meV per Mn below parallel spins. Relaxing this order promised next to no gain, so its structure is the one to which the parallel start relaxed. The list leaves out the state without moments, which lies at +3358."]}}